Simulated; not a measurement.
{"reaction": "Mo(OEt)6 + H2O → Mo(OH)(OEt)5 + EtOH", "what": "Exchange of OEt in hexaethoxomolybdenum with H2O, in the gas", "ligands": {"OEt": "ethoxo", "OH": "hydroxo"}, "about": "Each species is calculated as one uncharged molecule in vacuum, in its lowest form found, whatever its form in a real solid, liquid or vapour. Molecules are chosen to fill series, and some have never been made.", "series": ["Exchange of X in MoX6 with H2O, in the gas"], "method": {"program": "The DFT code, in Gaussian basis sets, with all electrons and scalar relativity (X2C).", "structures": "Shapes, conformers and spins were searched with the learned potential OrbMol-v2. The lowest few of each spin were then relaxed in PBE0-D3(BJ), which also gave the harmonic vibrations. That used x2c-TZVPPall on C and H, and the energies' basis on other atoms.", "energies": "Single points on those structures, each with a search for lower electronic states, in x2c-TZVPPall (quadruple zeta from K on) with added diffuse functions, and with no counterpoise correction. Open shells are unrestricted, and so is a singlet where that lowers it. Each species has the spin that is lowest in ωB97M-V, which is the main method. ωB97M(2) is a double hybrid.", "thermal_terms": "An ideal gas at 1 bar, of rigid rotors with PBE0-D3(BJ)'s unscaled harmonic vibrations. The entropy of modes under about 100 cm⁻¹ is damped by Grimme's formula. Only one conformer counts, so entropies and free energies of floppy molecules are rough. All the methods share these terms, and the spin–orbit shift.", "charges_and_bond_orders": "Intrinsic charges and spin populations come from the DFT code's own form of intrinsic atomic orbitals, and bond orders are Wiberg–Mayer indices in similar orbitals.", "spin_orbit_coupling": "Its shift is that of self-consistent two-component PBE0, in a triple-zeta basis with spin–orbit core potentials on heavy atoms. A light degenerate radical has its first-order lowering instead, and a free F, Cl or Br atom has its hydride's shift plus that lowering (an atom's from the DFT code's built-in PBE atom)."}, "check_against_measurements": "This reaction counts as unchecked, as the check had too few cases like it. On 30 measured exchange enthalpies (nearly all the mean, per ligand, of replacing all of a centre's halides, methyls or hydrides with HF or water), ωB97M-V is off by a mean of 5 kJ/mol (11%), and passes the marks that were set beforehand.", "check_of_the_search": "Of 139 random reactions that were searched again, with 2.5 times the effort and other random starts, 0 of 263 species and 2 of 32 saddles came out over 4 kJ/mol lower. The largest fall in a barrier was 41 kJ/mol (13%). The reaction enthalpies moved by a mean of 0.1 kJ/mol (0.04%). That leaves out 1 whose repeat hadn't ended.", "products_less_reactants": {"enthalpy_at_298_K_kJ_per_mol": {"ωB97M-V": 23.2, "PBE0-D3(BJ)": 20.7, "r²SCAN-D4": 24.4, "ωB97M(2)": 27.1}, "agreement": "The 4 values agree on its sign. They span 6 kJ/mol, or 28% of ωB97M-V's.", "its_parts_kJ_per_mol": {"ωB97M-V electronic energy": 21.4, "spin–orbit shift": 0.0, "PBE0-D3(BJ) zero-point energy": 4.9, "heating to 298 K": -3.1}, "PBE0-D3(BJ)_entropy_at_298_K_J_per_mol_K": 43, "ωB97M-V_Gibbs_energy_at_1_bar_kJ_per_mol": {"298 K": 10, "500 K": 1, "700 K": -8}, "D3(BJ)_dispersion's_part_of_PBE0's_value_kJ_per_mol": 11.0}, "barrier": {"path": "One step, in the reactant's spin, in which one molecule of the co-reactant binds to the centre, and passes a hydrogen to the leaving ligand's donor atom. No other mechanism was searched, and one may be faster. Any complex of the two reactants isn't calculated here. Where a Lewis acid meets a base such as NH3 or H2O, the barrier from their complex can be higher by 100 kJ/mol or more.", "search": "It's the lowest found in 48 tries with the learned potential OrbMol-v2, refined in PBE0-D3(BJ). Only the potential's own saddle, which lies close by, was followed downhill to both sides.", "check_against_measurements": "This kind of step is unchecked, as the check had no such case. A check on 9 measured activation energies (of β-hydride elimination from alkyls of B, Al and Ga, and of the decay of SiH4, Si2H6 and GeH4) missed its marks, as only 5 gave a saddle in PBE0. With ωB97M-V added for such saddles, 9 of the same cases give one, and ωB97M-V is off by a mean of 10 kJ/mol (6.3%), and most on Si2H6, whose saddle lies under its products. Its changes between like molecules are 83% off, and too few are clear for a verdict.", "from_the_separate_reactants_to_the_saddle_without_tunnelling": {"enthalpy_at_298_K_kJ_per_mol": {"ωB97M-V": 59.1, "PBE0-D3(BJ)": 60.8, "r²SCAN-D4": 49.1, "ωB97M(2)": 58.5}, "agreement": "The 4 values agree on its sign. They span 12 kJ/mol, or 20% of ωB97M-V's.", "its_parts_kJ_per_mol": {"ωB97M-V electronic energy": 62.5, "spin–orbit shift": 0.0, "PBE0-D3(BJ) zero-point energy": 4.3, "heating to 298 K": -7.7}, "PBE0-D3(BJ)_entropy_at_298_K_J_per_mol_K": -174, "ωB97M-V_Gibbs_energy_at_1_bar_kJ_per_mol": {"298 K": 111, "500 K": 146, "700 K": 180}, "D3(BJ)_dispersion's_part_of_PBE0's_value_kJ_per_mol": -13.8}, "saddle_in_PBE0-D3(BJ)": {"imaginary_wavenumber_cm⁻¹": 544, "breaking": [{"bond": "O–H", "length_Å": 1.145, "order": 0.46}, {"bond": "Mo–O", "length_Å": 2.208, "order": 0.4}], "forming": [{"bond": "O–H", "length_Å": 1.231, "order": 0.38}, {"bond": "Mo–O", "length_Å": 2.213, "order": 0.41}], "moving_hydrogen's_intrinsic_charge_e": 0.37, "centre's_intrinsic_charge_e": 1.9, "atoms_Å": "Mo 0.000 0.000 0.000; C 1.650 0.085 4.212; C 1.593 0.444 2.742; O 0.442 -0.100 2.161; H 0.784 0.483 4.745; H 1.659 -0.998 4.341; H 2.552 0.496 4.671; H 2.468 0.043 2.222; H 1.607 1.535 2.618; C -1.456 -2.744 2.454; C -0.439 -2.679 1.337; O -0.756 -1.668 0.420; H -2.458 -2.910 2.056; H -1.214 -3.567 3.131; H -1.453 -1.815 3.022; H -0.429 -3.621 0.775; H 0.564 -2.503 1.735; C 1.177 0.738 -4.005; C 0.147 0.743 -2.899; O 0.688 0.106 -1.773; H 2.077 1.278 -3.707; H 1.461 -0.284 -4.262; H 0.770 1.216 -4.899; H -0.147 1.767 -2.641; H -0.766 0.225 -3.208; C 2.106 -2.754 -1.211; C 2.601 -1.398 -0.752; O 1.729 -0.788 0.152; H 2.826 -3.198 -1.901; H 1.149 -2.657 -1.725; H 1.980 -3.430 -0.364; H 2.743 -0.743 -1.617; H 3.564 -1.500 -0.239; C -3.665 -0.417 -1.964; C -2.905 -0.070 -0.704; O -1.571 0.214 -1.035; H -4.710 -0.629 -1.725; H -3.236 -1.299 -2.442; H -3.638 0.410 -2.676; H -3.351 0.794 -0.203; H -2.927 -0.903 0.007; C 1.931 3.784 0.269; C 1.804 2.353 -0.194; O 0.579 1.815 0.232; H 1.121 4.394 -0.136; H 1.893 3.843 1.358; H 2.881 4.208 -0.066; H 2.622 1.742 0.208; H 1.872 2.288 -1.286; O -1.450 0.879 1.422; H -0.600 0.554 2.119; H -1.348 1.823 1.267"}}, "rates": {"method": "Transition-state theory for this one path, with no tunnelling or recrossing, for a free precursor molecule in 100 Pa of the co-reactant. It's capped where the step or its reverse would outrun the collisions of hard spheres 5 Å across. Where the two bind by over about 90 kJ/mol, most of the precursor can be held as their complex, and reacts more slowly than this. It's the forward rate alone, in the high-pressure limit, so a small molecule at a reactor's pressure can be far slower, and a surface far faster. The rates aren't checked against measurements, and an error of 10 kJ/mol changes one 8-fold at 300 °C. The methods share their entropies, whose error can be tenfold too, and isn't in the spread.", "200 °C": {"log10_of_the_rate_per_s": {"ωB97M-V": -5.6, "PBE0-D3(BJ)": -5.8, "r²SCAN-D4": -4.5, "ωB97M(2)": -5.5}, "spread_across_methods_in_powers_of_ten": 1.3, "in_ωB97M-V": {"set_by": "the saddle", "ΔH_kJ_per_mol": 58, "log10_of_the_prefactor_of_exp(−ΔH/RT)_per_s": 0.9}}, "300 °C": {"log10_of_the_rate_per_s": {"ωB97M-V": -4.3, "PBE0-D3(BJ)": -4.5, "r²SCAN-D4": -3.4, "ωB97M(2)": -4.3}, "spread_across_methods_in_powers_of_ten": 1.1, "in_ωB97M-V": {"set_by": "the saddle", "ΔH_kJ_per_mol": 59, "log10_of_the_prefactor_of_exp(−ΔH/RT)_per_s": 1.0}}, "400 °C": {"log10_of_the_rate_per_s": {"ωB97M-V": -3.4, "PBE0-D3(BJ)": -3.6, "r²SCAN-D4": -2.7, "ωB97M(2)": -3.4}, "spread_across_methods_in_powers_of_ten": 0.9, "in_ωB97M-V": {"set_by": "the saddle", "ΔH_kJ_per_mol": 59, "log10_of_the_prefactor_of_exp(−ΔH/RT)_per_s": 1.2}}}, "species": [{"species": "Mo(OEt)6", "name": "hexaethoxomolybdenum", "formula": "C12H30MoO6", "spin": "singlet", "starts_relaxed": {"by the learned potential": 88, "by DFT, until clearly higher": 2}, "in_PBE0-D3(BJ)": {"bonds_to_the_centre": [{"ligand": "OEt", "count": 2, "distances_Å": {"Mo–O": 1.888}, "bond_order": 0.88, "relaxed_force_constant_N_per_m": 296, "ligand's_intrinsic_charge_e": -0.29}, {"ligand": "OEt", "count": 4, "distances_Å": {"Mo–O": 1.899}, "bond_order": 0.82, "relaxed_force_constant_N_per_m": 290, "ligand's_intrinsic_charge_e": -0.34}], "angles_degrees": {"O–Mo–O": [83, 86, 88, 90, 102, 166, 169]}, "centre's_charge_e": {"intrinsic": 1.89, "Bader": 2.9}, "dipole_moment_D": 0.16, "highest_filled_level_eV": -7.31, "orbital_gap_eV": 5.04, "zero_point_energy_kJ_per_mol": 1111.8, "entropy_at_298_K_J_per_mol_K": 729, "strongest_harmonic_infrared_bands_[cm⁻¹,km/mol]": [[628, 701], [1106, 300], [1130, 396], [1140, 328], [1148, 276]], "atoms_Å": "Mo 0.000 0.000 0.000; C 0.935 0.358 3.584; C 1.843 0.422 2.375; O 1.340 -0.308 1.294; H -0.046 0.768 3.341; H 0.809 -0.670 3.930; H 1.363 0.943 4.401; H 2.829 0.009 2.614; H 1.971 1.465 2.065; C -2.286 -2.068 2.899; C -1.202 -1.991 1.850; O -1.291 -0.781 1.153; H -3.274 -1.986 2.442; H -2.229 -3.019 3.432; H -2.176 -1.259 3.624; H -1.295 -2.814 1.129; H -0.209 -2.079 2.308; C 2.018 0.834 -3.648; C 0.846 0.317 -2.847; O 1.011 0.601 -1.491; H 2.127 1.912 -3.519; H 2.947 0.358 -3.327; H 1.873 0.626 -4.710; H -0.092 0.782 -3.179; H 0.724 -0.765 -2.986; C 1.438 -3.661 -1.613; C 1.621 -2.343 -0.897; O 0.386 -1.749 -0.630; H 2.407 -4.128 -1.800; H 0.935 -3.515 -2.571; H 0.836 -4.344 -1.012; H 2.241 -1.657 -1.490; H 2.142 -2.485 0.059; C -3.346 1.629 0.068; C -2.903 0.449 -0.771; O -1.525 0.458 -1.014; H -4.424 1.580 0.235; H -3.120 2.574 -0.429; H -2.844 1.613 1.035; H -3.164 -0.484 -0.262; H -3.402 0.463 -1.746; C -0.224 4.127 0.895; C 0.011 2.971 -0.048; O 0.088 1.774 0.671; H -1.168 4.002 1.429; H 0.579 4.196 1.631; H -0.265 5.067 0.340; H 0.948 3.104 -0.604; H -0.794 2.905 -0.790"}}, {"species": "H2O", "name": "water", "formula": "H2O", "smiles": "O", "spin": "singlet"}, {"species": "Mo(OH)(OEt)5", "name": "pentaethoxo(hydroxo)molybdenum", "formula": "C10H26MoO6", "spin": "singlet", "starts_relaxed": {"by the learned potential": 100, "by DFT, until clearly higher": 2}, "in_PBE0-D3(BJ)": {"bonds_to_the_centre": [{"ligand": "OH", "count": 1, "distances_Å": {"Mo–O": 1.949}, "bond_order": 0.76, "relaxed_force_constant_N_per_m": 260, "ligand's_intrinsic_charge_e": -0.42}, {"ligand": "OEt", "count": 2, "distances_Å": {"Mo–O": 1.864}, "bond_order": 0.92, "relaxed_force_constant_N_per_m": 340, "ligand's_intrinsic_charge_e": -0.26}, {"ligand": "OEt", "count": 1, "distances_Å": {"Mo–O": 1.91}, "bond_order": 0.81, "relaxed_force_constant_N_per_m": 261, "ligand's_intrinsic_charge_e": -0.35}, {"ligand": "OEt", "count": 1, "distances_Å": {"Mo–O": 1.851}, "bond_order": 0.96, "relaxed_force_constant_N_per_m": 367, "ligand's_intrinsic_charge_e": -0.23}, {"ligand": "OEt", "count": 1, "distances_Å": {"Mo–O": 1.922}, "bond_order": 0.78, "relaxed_force_constant_N_per_m": 255, "ligand's_intrinsic_charge_e": -0.37}], "angles_degrees": {"O–Mo–O": [81, 83, 85, 86, 88, 94, 97, 98, 165, 169]}, "centre's_charge_e": {"intrinsic": 1.9, "Bader": 2.92}, "dipole_moment_D": 1.36, "highest_filled_level_eV": -7.45, "orbital_gap_eV": 5.25, "zero_point_energy_kJ_per_mol": 962.9, "entropy_at_298_K_J_per_mol_K": 690, "strongest_harmonic_infrared_bands_[cm⁻¹,km/mol]": [[584, 505], [607, 293], [1138, 551], [1151, 390], [1166, 233]], "atoms_Å": "Mo 0.000 0.000 0.000; O 0.459 1.848 -0.414; H 0.144 2.143 -1.269; C -3.723 -0.938 -0.022; C -3.032 0.408 -0.004; O -1.756 0.304 0.548; H -3.160 -1.641 -0.636; H -4.728 -0.838 -0.438; H -3.804 -1.346 0.987; H -3.601 1.130 0.592; H -2.938 0.798 -1.024; C 3.827 0.355 -0.332; C 2.716 0.261 -1.357; O 1.642 -0.476 -0.852; H 3.479 0.881 0.558; H 4.164 -0.639 -0.035; H 4.678 0.901 -0.747; H 3.080 -0.232 -2.266; H 2.380 1.269 -1.626; C -0.016 2.177 3.157; C 1.122 1.632 2.324; O 0.726 0.483 1.633; H 0.314 3.065 3.701; H -0.360 1.435 3.879; H -0.854 2.452 2.516; H 1.449 2.376 1.589; H 1.976 1.363 2.954; C -0.170 -3.629 -1.285; C 0.551 -3.003 -0.110; O -0.093 -1.839 0.307; H -0.185 -2.940 -2.131; H -1.200 -3.876 -1.023; H 0.339 -4.545 -1.593; H 1.581 -2.746 -0.384; H 0.581 -3.694 0.739; C -1.278 -0.123 -4.073; C -0.237 0.126 -3.005; O -0.809 -0.002 -1.743; H -0.837 -0.028 -5.067; H -2.098 0.592 -3.988; H -1.691 -1.129 -3.973; H 0.601 -0.575 -3.108; H 0.186 1.137 -3.133"}}, {"species": "EtOH", "name": "ethanol", "formula": "C2H6O", "smiles": "CCO", "spin": "singlet"}], "run_times": ["search over shapes, conformers and spins, with the learned potential OrbMol-v2, 4 runs (3 to 49 atoms): 13 to 2,065 s each on 4 vCPUs (AMD EPYC).", "PBE0-D3(BJ) relaxations and vibrations, in the DFT code (49 atoms): 1,138 s on 32 vCPUs (Intel Xeon).", "single points in four functionals, with PBE0's charges and bond orders, in the DFT code, 2 runs (49 to 52 atoms): 338 to 379 s each on 32 vCPUs (AMD EPYC, Intel Xeon).", "PBE0-D3(BJ) relaxations and vibrations, in the DFT code, 2 runs (3 to 9 atoms): 7 to 13 s each on 4 vCPUs (AMD EPYC).", "single points in four functionals, with PBE0's charges and bond orders, in the DFT code, 2 runs (3 to 9 atoms): 13 to 28 s each on 4 vCPUs (AMD EPYC).", "PBE0-D3(BJ) relaxations and vibrations, in the DFT code (43 atoms): 1,593 s on 16 vCPUs (AMD EPYC).", "single points in four functionals, with PBE0's charges and bond orders, in the DFT code (43 atoms): 373 s on 16 vCPUs (AMD EPYC).", "PBE0 single points without and with spin–orbit coupling, in the DFT code, 3 runs (43 to 52 atoms): 48 to 70 s each on 16 vCPUs (AMD EPYC).", "PBE0 single points without and with spin–orbit coupling, in the DFT code, 2 runs (3 to 9 atoms): 3 to 4 s each on 4 vCPUs (AMD EPYC).", "search for the saddle point, with the learned potential OrbMol-v2 (52 atoms): 3,473 s on 4 vCPUs (AMD EPYC).", "PBE0-D3(BJ) saddle search and vibrations, in the DFT code (52 atoms): 1,034 s on 32 vCPUs (Intel Xeon)."]}